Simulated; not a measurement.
{"material": "amorphous As₃₅Sb₃₀Se₃₅", "family": "infrared chalcogenide glasses", "design": {"base": "As", "second": "Sb", "second_percent": 30, "third": "Se", "third_percent": 35, "fourth": null, "fourth_percent": 0}, "nominal_atomic_percent": {"As": 35.0, "Sb": 30.0, "Se": 35.0}, "method": "One cell of this glass, which learned potentials quenched from the melt and DFT then relaxed. One cell's values scatter about the glass's. The melts were cooled under a load, which was chosen to bring six trial glasses near their measured densities. So fast a quench leaves more disorder than a real glass has, and the composition may really crystallise or unmix. VASP then calculated the cells in r²SCAN+rVV10 at one k-point, without spin. A cell counts as relaxed if no force is over 0.15 eV/Å. A learned potential proposes how the ions follow a strain or a field, and directions in which it slides are pinned. That can leave one cell's modulus a fifth too high. The moduli are Voigt's averages, an upper bound. Neighbours are counted within 0.4 Å of the sum of their covalent radii but not across four-membered rings, and their means are over the atoms. The mean bond length averages each kind of bond's median. The formation energy is from the elements' crystals and molecules, whose runs had their own cutoff and k-meshes, with no correction. The electrons' responses are plain r²SCAN's. The spectrum is of independent electrons on a finer mesh, with the empty bands raised by HSE06's shift. Tauc's line is fitted where α is 100,000 to 400,000 per cm. The index is at 1550 nm, from that spectrum alone. The index leaves out the defects' absorption, below the Tauc gap or under 0.25 eV in r²SCAN. A nearly gapless cell's index can be a fifth from the others'.", "check_against_measurements": {"summary": "Against measurements on chalcogenide films and glasses, this method's mean error, and its root-mean-square error in a change, were: density 3% low and 4% (32 cases, and 1 with no value); Young's modulus 14% low and 20% (32 cases); index 7% high and 11% (18 cases); dielectric constant κ 4% high and 24% (8 cases, and 2 with no value); Tauc gap 22% low and 29% (27 cases). Over amorphous materials of all sorts, they were 1% high and 2% for 50 bond lengths, and 1% high and 13% for 53 coordination numbers. Between like materials the Tauc gap did no better than predicting no change. There were too few cases to judge dielectric constant κ. No formation energy or thermal conductivity was compared.", "properties": {"density": {"bar": "met", "least_change_taken_as_resolved": "10%"}, "Young's modulus": {"bar": "missed, with an error in a change of 20%, against a bar of 13% and 44% for predicting no change", "least_change_taken_as_resolved": "22%"}, "refractive index": {"bar": "missed, with an error in a change of 11%, against a bar of 3.5% and 22% for predicting no change", "least_change_taken_as_resolved": "13%"}, "mean bond length": {"bar": "missed, with an error in a change of 2.7% among films, against a bar of 2% and 22% for predicting no change", "least_change_taken_as_resolved": "4%"}, "mean coordination number": {"bar": "missed, with an error in a change of 13% (15% among films), against a bar of 10% and 69% for predicting no change", "least_change_taken_as_resolved": "17%"}}, "failed": {"Tauc gap, between like materials": "an error in a change of 29%, against a bar of 9% and 24% for predicting no change"}}, "atoms_in_the_cell": {"As": 34, "Sb": 30, "Se": 34}, "density_g_per_cm3": 5.226, "youngs_modulus_gpa": 24.538, "mean_coordination": 2.653, "mean_bond_length_angstrom": 2.602, "formation_energy_ev_per_atom": -0.046, "refractive_index": 4.058, "tauc_gap_ev": 0.754, "bulk_modulus_gpa": 19.717, "shear_modulus_gpa": 9.492, "hse06_gap_between_levels_at_gamma_ev": 1.129, "failures": ["It gave no response to a field. The electrons didn't reach self-consistency."], "structure_from_the_learned_potential": {"cubic_cell_side_angstrom": 14.118, "positions_angstrom": {"As": [[4.457, 6.326, 1.497], [11.463, 7.095, 0.17], [12.877, 0.059, 8.705], [7.348, 10.634, 6.87], [7.385, 3.315, 12.264], [5.31, 0.525, 9.988], [10.457, 7.825, 6.405], [4.793, 9.629, 13.999], [8.23, 8.984, 0.959], [3.569, 6.411, 5.172], [3.905, 2.513, 12.576], [8.228, 1.016, 12.661], [4.433, 9.716, 5.194], [5.754, 3.112, 0.028], [4.803, 5.366, 7.028], [9.532, 0.944, 9.756], [6.583, 7.972, 13.556], [2.671, 4.313, 4.249], [2.853, 8.908, 12.666], [4.565, 0.973, 4.372], [5.589, 6.481, 3.741], [10.395, 9.264, 13.926], [6.664, 6.862, 6.483], [4.84, 3.33, 3.603], [2.307, 5.168, 1.972], [4.992, 1.617, 6.738], [6.026, 3.63, 5.769], [5.53, 11.9, 5.742], [3.761, 8.665, 1.887], [5.601, 8.913, 7.268], [14.073, 12.21, 9.39], [10.891, 13.043, 9.55], [5.794, 8.914, 3.302], [6.414, 0.696, 0.235]], "Sb": [[13.714, 2.059, 10.338], [0.06, 7.904, 0.29], [7.382, 14.081, 8.418], [10.108, 2.48, 7.581], [13.982, 5.435, 9.573], [3.143, 6.175, 12.55], [10.675, 10.567, 2.72], [0.585, 10.331, 4.004], [2.499, 12.523, 8.634], [9.502, 5.401, 12.945], [7.064, 9.065, 11.169], [13.274, 12.502, 5.338], [8.339, 6.299, 8.609], [10.277, 1.734, 0.165], [12.995, 10.14, 7.448], [13.831, 12.04, 12.027], [13.024, 5.186, 5.791], [7.056, 0.563, 3.396], [5.403, 3.141, 10.407], [8.875, 6.569, 3.086], [1.191, 2.847, 0.016], [0.939, 13.103, 1.351], [2.352, 2.179, 7.168], [2.761, 8.241, 8.684], [10.417, 2.771, 3.781], [0.497, 1.979, 3.769], [9.938, 9.206, 11.295], [4.582, 14.001, 12.511], [7.537, 11.618, 0.564], [14.095, 8.345, 9.463]], "Se": [[1.072, 5.593, 7.254], [2.058, 13.821, 6.431], [13.407, 3.275, 1.897], [8.811, 3.291, 1.7], [2.126, 1.569, 9.753], [8.888, 8.664, 4.674], [7.206, 11.57, 9.092], [7.944, 11.615, 12.172], [10.82, 11.829, 4.987], [13.011, 2.464, 5.795], [6.946, 12.144, 3.815], [13.207, 10.573, 1.841], [3.694, 9.779, 10.571], [0.559, 5.823, 12.905], [0.707, 6.808, 2.643], [2.816, 5.763, 10.029], [9.005, 1.168, 5.371], [12.679, 8.261, 5.485], [9.667, 4.915, 5.063], [13.93, 0.967, 12.7], [11.326, 12.656, 11.935], [2.439, 11.986, 3.096], [1.963, 10.477, 7.068], [10.383, 9.582, 8.003], [13.357, 9.353, 11.696], [11.736, 5.265, 8.039], [6.58, 6.402, 10.426], [9.786, 12.681, 1.421], [11.244, 3.545, 12.659], [8.021, 3.681, 8.563], [11.402, 6.749, 2.507], [2.568, 1.07, 1.406], [10.608, 6.593, 10.944], [13.15, 13.992, 3.014]]}}, "structure_relaxed_by_dft": {"cubic_cell_side_angstrom": 14.134, "positions_angstrom": {"As": [[4.369, 6.456, 1.547], [11.618, 7.05, 0.174], [13.006, 14.102, 8.881], [7.444, 10.676, 6.722], [7.575, 3.226, 12.143], [5.451, 0.545, 9.912], [10.302, 7.493, 6.238], [4.821, 9.77, 14.053], [8.327, 8.937, 1.05], [3.553, 6.483, 5.206], [4.057, 2.419, 12.553], [8.368, 0.899, 12.361], [4.466, 9.743, 5.309], [5.99, 2.966, 14.069], [4.765, 5.352, 7.037], [9.661, 1.084, 9.898], [6.586, 8.066, 13.636], [2.558, 4.426, 4.306], [2.887, 8.916, 12.727], [4.275, 1.054, 4.425], [5.591, 6.529, 3.756], [10.495, 9.245, 14.034], [6.667, 6.85, 6.524], [4.634, 3.364, 3.589], [2.201, 5.329, 2.047], [4.979, 1.658, 6.732], [5.989, 3.644, 5.694], [5.483, 11.956, 5.816], [3.757, 8.811, 1.944], [5.718, 8.975, 7.342], [0.058, 12.093, 9.478], [11.001, 13.11, 9.868], [5.835, 8.964, 3.326], [6.594, 0.544, 0.073]], "Sb": [[13.846, 2.196, 10.248], [0.083, 8.069, 0.438], [7.612, 0.053, 8.41], [10.073, 2.476, 7.507], [14.127, 5.747, 9.91], [3.255, 6.2, 12.547], [10.797, 10.444, 2.902], [0.672, 10.468, 4.302], [2.595, 12.717, 8.851], [9.588, 5.335, 12.892], [7.104, 9.096, 11.238], [13.377, 12.671, 5.585], [8.326, 6.16, 8.64], [10.453, 1.58, 14.011], [11.981, 10.69, 7.22], [13.979, 11.961, 12.121], [12.775, 4.882, 5.967], [6.706, 0.599, 3.277], [5.552, 3.16, 10.355], [8.93, 6.385, 2.873], [1.382, 2.988, 0.014], [1.084, 12.998, 1.385], [2.368, 2.274, 7.103], [2.507, 8.491, 8.654], [10.29, 2.511, 3.509], [0.454, 1.936, 3.545], [9.973, 9.259, 11.409], [4.737, 13.936, 12.403], [7.727, 11.56, 0.643], [13.772, 8.659, 9.278]], "Se": [[0.785, 5.482, 7.397], [2.007, 13.858, 6.581], [13.468, 3.42, 1.768], [8.891, 3.122, 1.371], [2.254, 1.805, 9.679], [8.762, 8.404, 4.566], [7.663, 11.636, 8.952], [8.259, 11.654, 12.302], [10.805, 12.026, 5.108], [12.879, 2.27, 5.645], [6.473, 12.179, 3.642], [13.332, 10.546, 2.059], [3.621, 9.833, 10.611], [0.699, 5.884, 13.145], [0.739, 7.073, 2.781], [2.649, 5.812, 10.046], [8.673, 1.059, 5.024], [12.432, 8.622, 5.679], [9.55, 4.638, 4.816], [0.085, 1.182, 12.598], [11.555, 12.85, 12.232], [2.556, 11.992, 3.287], [2.344, 10.712, 7.156], [9.655, 8.766, 8.103], [13.535, 9.353, 11.783], [11.461, 4.637, 8.195], [6.58, 6.496, 10.516], [9.924, 12.582, 1.649], [11.376, 3.529, 12.527], [7.754, 3.409, 8.298], [11.485, 6.688, 2.528], [2.576, 1.088, 1.424], [10.625, 6.647, 10.928], [13.21, 14.011, 2.684]]}}, "run_times": ["melt and quench on a learned NEP in LAMMPS, and an anneal on PET-MAD-S 1.6, 6 runs (98 to 102 atoms): 772 to 1,178 s each on 4 vCPUs (AMD EPYC, Intel Xeon).", "r²SCAN+rVV10 relaxation in VASP, 6 runs (98 to 102 atoms): 893 to 2,186 s each on 16 vCPUs (AMD EPYC, Intel Xeon).", "r²SCAN response to a field in VASP, 2 runs (98 to 99 atoms): 2,693 to 8,177 s each on 16 vCPUs (AMD EPYC).", "r²SCAN+rVV10 force constants in VASP, 2 runs (98 to 99 atoms): 541 to 872 s each on 16 vCPUs (AMD EPYC, Intel Xeon).", "r²SCAN+rVV10 elastic constants in VASP, 6 runs (98 to 102 atoms): 803 to 1,860 s each on 16 vCPUs (AMD EPYC, Intel Xeon).", "HSE06 levels in VASP, 4 runs (98 to 99 atoms): 217 to 254 s each on 16 vCPUs (AMD EPYC).", "r²SCAN optical spectrum in VASP, 4 runs (98 to 99 atoms): 516 to 1,262 s each on 16 vCPUs (AMD EPYC).", "r²SCAN response to a field in VASP, with no result, 2 runs: 85 to 3,947 s each on 16 vCPUs (AMD EPYC, Intel Xeon)."]}